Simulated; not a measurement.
{"formula": "La2ScRhPd2Sn3", "space_group": "Amm2", "property": "relaxed structure and formation energy", "method": {"name": "r²SCAN", "program": "dft", "known_error": "On alloys and other crystals with few anions or none in our tests, it missed measured formation enthalpies by 0.05 eV per atom and volumes by 1.5% on average. Its competing phases and elements may have used any of our builds. Put on one zero, their energies agreed within 0.13 meV per atom in nine of ten, but about one magnetic run in fifty ended in another state."}, "notes": ["A learned potential took the relaxation's first steps, and DFT finished it. No distortion of lower symmetry was looked for, except any that an order of spins or orbitals brings, so the crystal may be unstable against one.", "The values with spin–orbit coupling rest on a further run, with no atom moved. All the others leave it out.", "The hull is built from a list of measured and predicted phases of these elements, in the same method. Most of those were relaxed by a learned potential and then loosely by DFT, which in a few left the potential's cell as it was.", "In our tests the cohesive energies of 22 transition metals missed by 0.4 eV per atom on average, and a compound carries its elements' errors in proportion.", "The states at the Fermi level are averaged over about 0.1 eV.", "A label such as Sn1 counts that element's sites, in the structure's order.", "Our list of phases has no other structure of this formula, so none was compared.", "r²SCAN puts grey tin, the reference for Sn, about 0.1 eV per atom too far below white tin, the metal (against the real difference in Mehl et al., arXiv:2010.07168). So a metal's formation energy can be about 0.1 eV too high for each Sn atom, as our fit to measured intermetallics also finds, with a wide scatter. That changes its energy above the hull only where elemental Sn is a competing phase."], "structure": {"cell": {"a": 4.091, "b": 13.138, "c": 7.509}, "sites": [["La", "4d", 0, 0.2053, 0], ["Sc", "2a", 0, 0, 0.3961], ["Rh", "2a", 0, 0, 0.7767], ["Pd", "4e", 0.5, 0.1566, 0.2955], ["Sn", "2b", 0.5, 0, 0.0448], ["Sn", "4e", 0.5, 0.1212, 0.6611]], "relaxed_in": "r²SCAN", "before_relaxation": {"source": "a calculated one from the Open Quantum Materials Database", "space_group": "Amm2", "cell": {"a": 4.092, "b": 13.176, "c": 7.572}, "sites": [["La", "4d", 0, 0.2049, 0], ["Sc", "2a", 0, 0, 0.3964], ["Rh", "2a", 0, 0, 0.7796], ["Pd", "4e", 0.5, 0.1577, 0.2965], ["Sn", "2b", 0.5, 0, 0.0471], ["Sn", "4e", 0.5, 0.122, 0.6617]]}}, "values": {"formation_energy_eV_per_atom": -0.92, "energy_above_hull_meV_per_atom": 48, "cohesive_energy_eV_per_atom": 4.84, "band_gap_eV": 0.0, "states_at_fermi_level_per_eV_per_atom": 0.43, "unenhanced_sommerfeld_coefficient_mJ_per_K2_per_mol_of_atoms": 1.0, "density_g_per_cm3": 8.19, "volume_Å3_per_atom": 22.42, "magnetic_order": "none", "formation_energy_with_spin_orbit_eV_per_atom": -0.919, "band_gap_with_spin_orbit_eV": 0.0, "states_at_fermi_level_with_spin_orbit_per_eV_per_atom": 0.43, "dimensions_of_bonding": 3, "is_polar": true, "nearest_neighbours_Å": {"Rh–Sn": 2.73, "Pd–Sn": 2.78, "Sc–Rh": 2.86, "La–Pd": 3.08}, "neighbours": {"La": "4 Pd (2 at 3.08 and 2 at 3.14 Å), 1 Rh at 3.18 Å, 6 Sn (2 at 3.29, 2 at 3.40 and 2 at 3.45 Å), 2 La at 3.93 Å and 2 Sc at 3.95 and 4.02 Å", "Sc": "1 Rh at 2.86 Å, 4 Pd at 3.00 Å and 6 Sn (4 at 3.27 and 2 at 3.34 Å)", "Rh": "6 Sn (4 at 2.73 and 2 at 2.87 Å), 1 Sc at 2.86 Å and 2 La at 3.18 Å", "Pd": "3 Sn (1 at 2.78, 1 at 2.79 and 1 at 3.09 Å), 2 Sc at 3.00 Å and 4 La (2 at 3.08 and 2 at 3.14 Å)", "Sn1": "2 Pd at 2.79 Å, 2 Rh at 2.87 Å, 2 Sn at 3.29 Å, 2 Sc at 3.34 Å and 4 La at 3.40 Å", "Sn2": "2 Rh at 2.73 Å, 2 Pd at 2.78 and 3.09 Å, 2 Sn at 3.18 and 3.29 Å, 2 Sc at 3.27 Å and 4 La (2 at 3.29 and 2 at 3.45 Å)"}, "lowest_mixture_of_other_formulas": [{"formula": "La3RhPd2Sn3", "space_group": "P-62m", "share_of_atoms": 0.667, "formation_energy_eV_per_atom": -0.993, "structure_is_from": "OQMD"}, {"formula": "Sc3RhPd2Sn3", "space_group": "P-62m", "share_of_atoms": 0.333, "formation_energy_eV_per_atom": -0.917, "structure_is_from": "OQMD"}], "energy_above_that_mixture_meV_per_atom": 48}, "notes_on_the_results": {"notes": ["The formation energy is relative to double hcp La, hcp Sc (ferromagnetic in r²SCAN, unlike the real metal; the moments lower that metal by about 40 meV per Sc atom), fcc Rh, fcc Pd (ferromagnetic in r²SCAN, unlike the real metal; the moments lower that metal by about 10 meV per Pd atom) and grey Sn.", "No lower state came from starting with parallel spins."]}, "run_times": {"relaxation_and_ground_state": ["The learned potential PET-MAD, first guess at the structure, which DFT may not use (9 atoms): 13 s on 4 vCPUs (AMD EPYC).", "r²SCAN single point, 5 runs (9 atoms): from 16 s (168 k-points, light settings) to 41 s (480 k-points) on 4 vCPUs (AMD EPYC), summing to 2.5 min.", "r²SCAN relaxation (9 atoms, 180 k-points, 6 steps): 19 s on 16 vCPUs (AMD EPYC).", "r²SCAN single point with band energies (9 atoms, 224 k-points, bands at 197 k-points): 22 s on 16 vCPUs (AMD EPYC).", "r²SCAN single point with density of states (9 atoms, 96 k-points, 768-point k-mesh for the density of states): 15 s on 16 vCPUs (AMD EPYC).", "r²SCAN+SOC single point with density of states (9 atoms, 96 k-points, 768-point k-mesh for the density of states): 43 s on 16 vCPUs (AMD EPYC).", "Together these used 37 vCPU-minutes."]}}